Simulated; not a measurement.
{"formula": "Cs2LaNp3O12", "space_group": "C2/m", "property": "electric field gradients and quadrupole couplings", "method": {"name": "r²SCAN+U (U = 1 eV on Np)", "program": "dft", "known_error": "In our tests on 74 crystals, none a known magnet or with a U, 83 quadrupole couplings lay typically 10% from the measured ones, but small ones can be far off, and in four salts with nearly degenerate d orbitals Fe's Mössbauer splittings were mostly 1.6 to 3 times too large."}, "notes": ["The gradients are for atoms at rest. Vzz is the tensor's principal value of largest size. A coupling is the size of eQVzz/h, for the isotope's tabulated quadrupole moment Q (Stone, IAEA, INDC(NDS)-0833, 2021). A site's number counts its element's sites in the structure's order.", "Spin–orbit coupling is left out, which can move the gradients at and beside Np. In our tests it moved some heavy elements' by next to nothing, and Bi's in Bi₂Se₃ by over half.", "The gradients are those of the magnetic state, whose order, uneven filling of the orbitals or slight distortion can give a site a gradient or an asymmetry that the structure's symmetry forbids. Where it makes a site's atoms differ, the largest is given. An NQR line leaves out the hyperfine field of that order, which would split it.", "The remaining notes are on the crystal's structure and ground state.", "The ground state's moments on neptunium are the spins alone, without the orbital moments that spin–orbit coupling brings. The real moments on neptunium, and their order, may be quite different, or they may vanish.", "With spin–orbit coupling a gap in r²SCAN+U is usually too narrow, so it needn't be nearer the real one than the gap without.", "r²SCAN+U can choose the wrong magnetic order, or give one to a crystal that really has none.", "With a U, an order of the f orbitals can distort a crystal far more than it really does."], "caution": "Some of these results are doubtful; see the notes after them.", "values": {"sites": {"Cs": {"Vzz_1e21_V_per_m2": 0.102, "asymmetry": 0.3, "isotope": "133Cs", "quadrupole_coupling_size_MHz": 0.0085, "highest_NQR_line_MHz": 0.0018}, "La": {"Vzz_1e21_V_per_m2": 14.9, "asymmetry": 0.11, "Vzz_axis": "at 64° to its shortest bond (to O)", "isotope": "139La", "quadrupole_coupling_size_MHz": 74.3, "highest_NQR_line_MHz": 15.9}, "Np1": {"Vzz_1e21_V_per_m2": null}, "Np2": {"Vzz_1e21_V_per_m2": null}, "O1": {"Vzz_1e21_V_per_m2": 4.38, "asymmetry": 0.13, "isotope": "17O", "quadrupole_coupling_size_MHz": 2.71, "highest_NQR_line_MHz": 0.81}, "O2": {"Vzz_1e21_V_per_m2": -4.08, "asymmetry": 0.83, "isotope": "17O", "quadrupole_coupling_size_MHz": 2.53, "highest_NQR_line_MHz": 0.687}, "O3": {"Vzz_1e21_V_per_m2": 3.93, "asymmetry": 0.7, "isotope": "17O", "quadrupole_coupling_size_MHz": 2.43, "highest_NQR_line_MHz": 0.676}, "O4": {"Vzz_1e21_V_per_m2": 3.62, "asymmetry": 0.25, "isotope": "17O", "quadrupole_coupling_size_MHz": 2.24, "highest_NQR_line_MHz": 0.664}}}, "structure": {"cell": {"a": 13.222, "b": 8.04, "c": 7.763, "beta": 122.06}, "sites": [["Cs", "4i", 0.3864, 0, 0.6219], ["La", "2a", 0, 0, 0], ["Np", "2c", 0, 0, 0.5], ["Np", "4e", 0.25, 0.25, 0], ["O", "4i", 0.0875, 0, 0.3669], ["O", "4i", 0.301, 0, 0.0789], ["O", "8j", 0.1078, 0.183, 0.6954], ["O", "8j", 0.1396, 0.2265, 0.0873]], "relaxed_in": "r²SCAN+U (U = 1 eV on Np)", "starting_structure": "a calculated one from the Alexandria database"}, "ground_state": {"method": "r²SCAN+U", "program": "dft", "energy_above_hull_meV_per_atom": 22, "magnetic_order": "antiferromagnetic"}, "notes_on_the_results": {"notes": ["In 10²¹ V/m², Vzz comes out as +43.7 (asymmetry 0.33) at Np1 and +33.3 (asymmetry 0.44) at Np2. That isn't given as a value, since the f shell may be partly filled, and this calculation can't be relied on for which of its orbitals are filled.", "Where the asymmetry is near 1, Vzz's sign and axis say little.", "The remaining notes are on the crystal's structure and ground state.", "The crystal's relaxation began in space group R-3m with 18 atoms in the primitive cell, and didn't keep that symmetry.", "The electrons with a U may settle in several states, and this is the lowest that a search found in this cell."]}, "run_times": {"this_property": ["r²SCAN+U single point with electric field gradients (18 atoms, 5×5×5 k-mesh, spin-polarised): 2.1 min on 16 vCPUs (Intel Xeon)."]}}